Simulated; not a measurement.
{"formula": "La3Pd2Pt", "space_group": "Cmmm", "property": "optical response and colour of a metal", "method": {"name": "r²SCAN", "program": "dft", "known_error": "In our tests on 21 metals, its reflectance near 633 nm missed the measured one by 4 percentage points in the median, but by 19 to 28 in copper, TiN and AuAl₂, and in an earlier test by 38 in VN."}, "notes": ["The spectrum is that of independent particles, without local fields or spin–orbit coupling. The free electrons' damping isn't calculated, but taken as 0.1 eV. The transitions between bands are smeared by 0.1 eV, and their lifetimes, which would smooth peaks and dips, are left out.", "A reflectance is a flat surface's at normal incidence, and the colour is that of its mirror reflection in daylight. They and ε are means over polarisations. The film is free-standing and has that mean ε, and the sunlight is AM1.5G. The sphere is far smaller than the wavelength, and a value for a range is a mean over photon energy.", "r²SCAN misplaces the f levels of La, so the transitions from or to them are unreliable.", "The lowest plasmon is taken as the first energy at which ε₁ rises through zero with an ε₂ under 2, or under 5 if that zero is sharp. The strongest peak of energy loss can lie far higher. Over 8 eV ε₁ often grazes zero, so the plasmon can be many eV wide, and another zero could have counted. Its energy hasn't been tested against measurement."], "values": {"unscreened_plasma_energy_of_free_electrons_eV": 4.81, "least_unscreened_plasma_energy_over_polarisations_eV": 4.69, "polarisation_of_plasmon_and_onset": "none, as they are those of the mean ε", "lowest_plasmon_eV": 10.86, "interband_onset_eV": null, "reflectance_percent": {"450 nm": 46, "550 nm": 54, "633 nm": 47, "650 nm": 46}, "permittivity_at_633_nm": {"ε1": 5.9, "ε2": 17}, "interband_ε2": {"0.5 eV": 28, "0.75 eV": 10, "1 eV": 6.4, "1.25 eV": 5.5, "1.5 eV": 9.6, "2 eV": 17, "3 eV": 8.9, "5 eV": 11}, "colour_CIELAB": {"L*": 77, "a*": -8, "b*": 5, "C*": 10}, "sunlight_absorbed_by_an_opaque_piece_percent": 46, "daylight_through_a_10_nm_film_percent": 24, "width_of_hyperbolic_range_eV": 0.0, "absorption_of_a_small_sphere_in_water_um2_per_um3": {"400 to 700 nm": 18, "700 to 1350 nm": 9.9}, "mean_interband_ε2_from_800_to_2500_nm": 9.6}, "structure": {"cell": {"a": 5.138, "b": 15.683, "c": 7.334}, "sites": [["La", "4k", 0, 0, 0.2479], ["La", "8n", 0, 0.3314, 0.2564], ["Pd", "2b", 0.5, 0, 0], ["Pd", "2c", 0.5, 0, 0.5], ["Pd", "4i", 0, 0.1736, 0], ["Pt", "4j", 0, 0.1555, 0.5]], "relaxed_in": "r²SCAN", "starting_structure": "a calculated one from the Alexandria database"}, "ground_state": {"method": "r²SCAN", "program": "dft", "energy_above_hull_meV_per_atom": 92, "magnetic_order": "none"}, "notes_on_the_results": {"notes": ["The free electrons' plasma energy is 4.81 eV (4.8 along a, 4.7 along b and 4.9 along c). The mean ε₁ first rises through zero at 1.34 eV, but with an ε₂ of 7.2 that is too damped to count as a plasmon. The lowest zero that is sharp, or has little loss, is the plasmon at 10.86 eV.", "Up to 8 eV, the mean ε₂ of the transitions between bands has local peaks of 21 at 2.2 eV, 12 at 4.9 eV and 9.9 at 6.0 eV. It is already over 1 at 0.3 eV, the lowest energy that is looked at, so no onset is given. A clear window, in which it stays under 1 just above the plasmon, is looked for only where the plasmon lies under 5 eV.", "At 633 nm, depending on the polarisation, it reflects 49% along a, 45% along b and 46% along c, a contrast of 3 points by the unrounded values.", "Between 0.5 and 5 eV, a small sphere of it in water absorbs with its most prominent peak at 1.27 eV, where its cross-section for each volume is 20 μm² per μm³ and ε is −3.5 + 6.6i for the polarisation that absorbs most. By 5 eV that cross-section has risen further, to 46. The sphere's plasmon needs ε₁ near −3.5 and a small ε₂.", "From 4.82 eV to 4.91 eV, ε₁ is negative for one polarisation and positive for another. But to count as hyperbolic it has to be larger in size than ε₂ in both, and no such range is 0.05 eV wide. Within that stretch it comes nearest at 4.87 eV, where ε is 0.12 + 12i along a, −0.51 + 11i along b and 0.58 + 12i along c."]}, "run_times": {"this_property": ["r²SCAN single point with independent-particle optics (12 atoms, 192 k-points, 96-point k-mesh for the optics, 275 bands, k·p interpolation between the k-points): 7.4 min on 4 vCPUs (Intel Xeon)."]}}